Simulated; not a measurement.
{"material": "amorphous Sb₁₈Ge₁₄Te₅₁Se₁₇", "family": "infrared chalcogenide glasses", "design": {"base": "Te", "second": "Ge", "second_percent": 14, "third": "Se", "third_percent": 17, "fourth": "Sb", "fourth_percent": 18}, "nominal_atomic_percent": {"Ge": 14.0, "Sb": 18.0, "Se": 17.0, "Te": 51.0}, "method": "One cell of this glass, which learned potentials quenched from the melt and DFT then relaxed. One cell's values scatter about the glass's. The melts were cooled under a load, which was chosen to bring six trial glasses near their measured densities. So fast a quench leaves more disorder than a real glass has, and the composition may really crystallise or unmix. VASP then calculated the cells in r²SCAN+rVV10 at one k-point, without spin. A cell counts as relaxed if no force is over 0.15 eV/Å. A learned potential proposes how the ions follow a strain or a field, and directions in which it slides are pinned. That can leave one cell's modulus a fifth too high. The moduli are Voigt's averages, an upper bound. Neighbours are counted within 0.4 Å of the sum of their covalent radii but not across four-membered rings, and their means are over the atoms. The mean bond length averages each kind of bond's median. The formation energy is from the elements' crystals and molecules, whose runs had their own cutoff and k-meshes, with no correction. The electrons' responses are plain r²SCAN's. The spectrum is of independent electrons on a finer mesh, with the empty bands raised by HSE06's shift. Tauc's line is fitted where α is 100,000 to 400,000 per cm. The index is at 1550 nm, from that spectrum alone. The index leaves out the defects' absorption, below the Tauc gap or under 0.25 eV in r²SCAN. A nearly gapless cell's index can be a fifth from the others'.", "check_against_measurements": {"summary": "Against measurements on chalcogenide films and glasses, this method's mean error, and its root-mean-square error in a change, were: density 3% low and 4% (32 cases, and 1 with no value); Young's modulus 14% low and 20% (32 cases); index 7% high and 11% (18 cases); dielectric constant κ 4% high and 24% (8 cases, and 2 with no value); Tauc gap 22% low and 29% (27 cases). Over amorphous materials of all sorts, they were 1% high and 2% for 50 bond lengths, and 1% high and 13% for 53 coordination numbers. Between like materials the Tauc gap did no better than predicting no change. There were too few cases to judge dielectric constant κ. No formation energy or thermal conductivity was compared.", "properties": {"density": {"bar": "met", "least_change_taken_as_resolved": "10%"}, "Young's modulus": {"bar": "missed, with an error in a change of 20%, against a bar of 13% and 44% for predicting no change", "least_change_taken_as_resolved": "22%"}, "refractive index": {"bar": "missed, with an error in a change of 11%, against a bar of 3.5% and 22% for predicting no change", "least_change_taken_as_resolved": "13%"}, "mean bond length": {"bar": "missed, with an error in a change of 2.7% among films, against a bar of 2% and 22% for predicting no change", "least_change_taken_as_resolved": "4%"}, "mean coordination number": {"bar": "missed, with an error in a change of 13% (15% among films), against a bar of 10% and 69% for predicting no change", "least_change_taken_as_resolved": "17%"}}, "failed": {"Tauc gap, between like materials": "an error in a change of 29%, against a bar of 9% and 24% for predicting no change"}}, "atoms_in_the_cell": {"Ge": 14, "Sb": 18, "Se": 17, "Te": 51}, "density_g_per_cm3": 5.396, "youngs_modulus_gpa": 20.593, "mean_coordination": 2.6, "mean_bond_length_angstrom": 2.709, "formation_energy_ev_per_atom": -0.025, "static_dielectric_constant": 24.407, "refractive_index": 4.055, "tauc_gap_ev": 0.814, "bulk_modulus_gpa": 15.844, "shear_modulus_gpa": 8.023, "electronic_dielectric_constant": 13.581, "hse06_gap_between_levels_at_gamma_ev": 0.832, "failures": [], "structure_from_the_learned_potential": {"cubic_cell_side_angstrom": 14.93, "positions_angstrom": {"Ge": [[2.273, 4.408, 11.927], [0.595, 7.112, 10.103], [12.076, 5.304, 2.211], [1.113, 8.371, 4.224], [1.678, 3.597, 9.621], [10.283, 7.618, 4.97], [8.974, 5.822, 10.94], [7.596, 12.493, 1.505], [1.506, 0.886, 5.295], [10.613, 5.774, 14.093], [2.904, 6.528, 6.992], [13.124, 9.591, 6.485], [4.447, 13.451, 5.319], [12.891, 0.704, 6.344]], "Sb": [[11.738, 13.224, 14.571], [8.038, 5.366, 7.206], [10.155, 14.544, 8.419], [10.065, 2.474, 9.613], [12.95, 1.127, 2.63], [6.538, 4.47, 0.282], [5.924, 3.309, 9.852], [14.798, 5.183, 14.695], [4.473, 1.539, 13.628], [10.502, 11.016, 10.967], [7.962, 10.117, 4.311], [8.126, 10.081, 13.888], [2.369, 14.459, 8.719], [2.818, 4.299, 2.989], [3.821, 0.005, 2.199], [1.716, 8.9, 0.917], [10.191, 13.917, 4.479], [0.362, 11.559, 13.081]], "Se": [[3.325, 12.703, 3.398], [0.942, 13.863, 6.537], [1.478, 6.636, 12.279], [12.677, 11.652, 7.589], [10.721, 10.183, 13.457], [4.754, 2.992, 1.768], [14.579, 8.1, 2.393], [1.16, 6.256, 5.361], [12.751, 14.861, 8.595], [8.591, 7.778, 3.321], [7.876, 12.713, 14.125], [14.158, 4.155, 2.121], [11.835, 9.368, 4.482], [0.853, 1.378, 9.854], [14.429, 9.191, 13.152], [12.918, 7.801, 7.954], [3.109, 9.038, 3.149]], "Te": [[7.699, 10.176, 11.066], [10.073, 13.8, 11.37], [9.804, 11.512, 2.586], [4.788, 4.573, 12.543], [0.498, 10.398, 5.654], [10.265, 0.266, 1.976], [5.3, 5.241, 4.091], [10.499, 1.612, 5.887], [9.129, 8.102, 7.236], [3.491, 13.883, 14.569], [13.599, 0.391, 14.928], [7.057, 13.426, 5.098], [2.606, 8.257, 8.865], [4.075, 1.097, 5.819], [4.824, 0.591, 10.961], [6.887, 14.916, 2.325], [3.456, 4.031, 7.712], [6.087, 10.523, 2.213], [6.117, 10.733, 7.695], [10.46, 3.595, 0.767], [6.882, 13.333, 8.412], [10.603, 4.935, 8.364], [7.155, 1.186, 14.548], [1.085, 0.976, 2.742], [6.627, 6.235, 9.502], [2.798, 11.445, 11.684], [0.823, 12.317, 9.655], [8.402, 4.293, 2.457], [5.586, 7.062, 1.172], [12.187, 5.308, 12.026], [13.04, 11.35, 1.368], [4.974, 7.971, 13.505], [3.616, 11.647, 7.048], [10.119, 11.788, 7.487], [2.53, 5.9, 0.642], [0.803, 11.884, 1.004], [0.874, 2.831, 13.442], [12.136, 2.601, 11.645], [11.525, 5.308, 4.769], [4.335, 10.592, 14.252], [5.09, 7.389, 5.864], [14.625, 2.628, 6.068], [8.281, 6.699, 13.496], [8.251, 3.232, 11.647], [14.577, 5.029, 8.894], [12.962, 13.081, 11.907], [6.35, 13.009, 11.162], [11.82, 7.453, 0.733], [7.341, 2.233, 7.658], [13.12, 13.704, 4.438], [13.619, 8.852, 10.424]]}}, "structure_relaxed_by_dft": {"cubic_cell_side_angstrom": 15.042, "positions_angstrom": {"Ge": [[2.327, 4.447, 12.023], [0.685, 7.252, 10.261], [12.276, 5.376, 2.251], [1.118, 8.398, 4.268], [1.699, 3.632, 9.743], [10.401, 7.648, 5.147], [9.116, 5.926, 10.88], [7.561, 12.488, 1.52], [1.48, 0.976, 5.445], [10.755, 5.832, 14.193], [2.936, 6.597, 7.091], [13.278, 9.644, 6.672], [4.492, 13.568, 5.342], [12.935, 0.806, 6.177]], "Sb": [[11.899, 13.288, 14.484], [8.21, 5.187, 7.181], [10.205, 14.637, 8.208], [10.218, 2.374, 9.728], [12.791, 1.071, 2.342], [6.578, 4.564, 0.407], [6.01, 3.301, 9.911], [0.043, 5.448, 14.924], [4.451, 1.585, 13.868], [10.296, 10.701, 10.854], [8.069, 10.163, 4.436], [8.33, 9.862, 14.128], [2.339, 14.549, 8.781], [2.934, 4.415, 3.003], [3.563, 0.014, 2.214], [1.726, 9.111, 0.938], [10.283, 13.903, 4.314], [0.297, 11.709, 13.196]], "Se": [[3.234, 12.834, 3.479], [0.858, 14.041, 6.629], [1.693, 6.739, 12.382], [12.805, 11.753, 7.754], [10.934, 10.198, 13.272], [4.823, 3.004, 1.829], [14.697, 8.129, 2.46], [1.234, 6.28, 5.411], [12.795, 0.038, 8.43], [8.718, 7.8, 3.481], [7.88, 12.505, 14.249], [14.356, 4.234, 2.101], [11.945, 9.422, 4.686], [0.83, 1.418, 9.907], [14.564, 9.275, 13.336], [12.997, 7.885, 8.157], [3.076, 9.191, 3.193]], "Te": [[7.59, 10.008, 11.395], [10.177, 13.631, 11.081], [9.793, 11.482, 2.563], [4.841, 4.484, 12.668], [0.508, 10.428, 5.726], [10.352, 14.983, 1.55], [5.372, 5.295, 4.221], [10.514, 1.578, 5.65], [9.213, 8.019, 7.411], [3.145, 14.019, 14.702], [13.814, 0.286, 14.866], [7.092, 13.666, 5.066], [2.662, 8.374, 8.946], [4.078, 1.107, 5.887], [4.516, 0.571, 11.155], [6.829, 14.909, 2.277], [3.515, 4.081, 7.874], [6.056, 10.602, 2.456], [6.237, 11.007, 7.85], [10.623, 3.637, 0.702], [6.912, 13.567, 8.701], [10.741, 4.834, 8.45], [7.13, 1.107, 14.552], [0.961, 1.079, 2.919], [6.717, 6.145, 9.421], [2.737, 11.384, 11.831], [0.868, 12.345, 9.788], [8.622, 4.359, 2.43], [5.763, 7.124, 1.456], [12.345, 5.365, 12.115], [13.055, 11.463, 1.402], [5.388, 8.408, 13.977], [3.707, 11.752, 7.08], [10.39, 12.017, 6.952], [2.72, 6.087, 0.706], [0.722, 11.984, 1.053], [0.845, 3.03, 13.643], [12.287, 2.642, 11.744], [11.647, 5.325, 4.799], [4.171, 10.869, 14.646], [5.091, 7.486, 5.908], [14.669, 2.759, 6.072], [8.371, 6.603, 13.541], [8.397, 3.336, 11.661], [14.79, 5.183, 8.996], [12.915, 13.296, 11.617], [6.217, 13.412, 11.391], [11.9, 7.522, 0.782], [7.405, 2.251, 7.682], [13.216, 13.9, 4.261], [13.754, 8.907, 10.706]]}}, "run_times": ["melt and quench on a learned NEP in LAMMPS, and an anneal on PET-MAD-S 1.6, 6 runs (100 atoms): 845 to 941 s each on 4 vCPUs (AMD EPYC, Intel Xeon).", "r²SCAN+rVV10 relaxation in VASP, 6 runs (100 atoms): 514 to 1,586 s each on 16 vCPUs (AMD EPYC, Intel Xeon).", "r²SCAN response to a field in VASP, 4 runs (100 atoms): 1,317 to 5,412 s each on 16 vCPUs (AMD EPYC, Intel Xeon).", "r²SCAN+rVV10 force constants in VASP, 4 runs (100 atoms): 605 to 1,102 s each on 16 vCPUs (AMD EPYC).", "r²SCAN+rVV10 elastic constants in VASP, 6 runs (100 atoms): 1,026 to 1,437 s each on 16 vCPUs (AMD EPYC, Intel Xeon).", "HSE06 levels in VASP, 4 runs (100 atoms): 170 to 281 s each on 16 vCPUs (AMD EPYC, Intel Xeon).", "r²SCAN optical spectrum in VASP, 4 runs (100 atoms): 414 to 620 s each on 16 vCPUs (Intel Xeon)."]}